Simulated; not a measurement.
{"formula": "Li6MgH8", "space_group": "Fm-3m", "property": "orbital make-up of the electronic states", "method": {"name": "r²SCAN, with Löwdin's projections of the states", "program": "our DFT code", "known_error": "In our tests on 61 crystals, our DFT code and VASP agreed within 0.05 eV on a centre and 1 point on a share nine times in ten, but another choice of orbitals often changes a share by 10 to 60% of itself, and typically moves a centre by 0.1 eV, or by 0.3 for an early metal's d and 0.7 for a metal's p."}, "notes": ["Our DFT code projects the states on free atoms' orbitals, made orthogonal by Löwdin's method, and our own script averages over energy, so counts and shares are approximate.", "A shell's centre is the mean energy of the middle 80% of its filled states, over all its element's atoms, and its marks are the means around their 10% and 90% points. Its count includes its share of the bonds, so a formally empty shell has one too.", "Energies are from the valence-band top, and states are counted down to −12 eV. A shell may have gaps between its marks, so its centre is a mean and needn't be a level. Weight in a distant band can pull a mark far out, and the centre too.", "The shares of the highest filled and the lowest empty state are means over any states that are degenerate with them. Those within 0.3 eV can differ, since a flatter band nearby can outweigh that state.", "The remaining notes are on the crystal's structure and ground state.", "The gap in r²SCAN is typically 20 to 30% too narrow, by our tests."], "caution": "Some of these results are doubtful; see the notes after them.", "values": {"filled_shells": {"H 1s": {"electrons_per_atom": 1.6, "centre_eV": -1.75, "lower_mark_eV": -3.8, "upper_mark_eV": -0.4}}, "shares_within_0.3_eV_of_the_valence_band_top_percent": {"H 1s": 95, "the rest": 5}, "shares_within_0.3_eV_of_the_conduction_band_bottom_percent": {"H 1s": 1, "the rest": 99}, "shares_of_the_highest_filled_state_percent": {"H 1s": 94, "the rest": 6}, "shares_of_the_lowest_empty_state_percent": {"H 1s": 1, "the rest": 99}}, "structure": {"cell": {"a": 8.149}, "sites": [["Li", "24d", 0, 0.25, 0.25], ["Mg", "4a", 0, 0, 0], ["H", "8c", 0.25, 0.25, 0.25], ["H", "24e", 0.2357, 0, 0]], "relaxed_in": "r²SCAN", "starting_structure": "a calculated one, made by putting other elements into a structure from the Materials Project or the Crystallography Open Database and relaxing it with the learned potential PET-OMat"}, "ground_state": {"method": "r²SCAN", "program": "our DFT code", "energy_above_hull_meV_per_atom": 20, "magnetic_order": "none"}, "notes_on_the_results": {"notes": ["The rest of the states lies in shells that aren't named, such as most elements' outer s, or in no orbital, as between the atoms. At the conduction-band bottom it is so large that the named shells are a poor description. Most metals' empty p shells aren't projected on, so their neighbours' counts and shares take in part of that weight."]}, "run_times": {"this_property": ["Our DFT code, r²SCAN single point with density of states (15 atoms, 6×6×6 k-mesh, 12×12×12 k-mesh for the density of states): 2 s on 16 vCPUs (Intel Xeon)."]}}